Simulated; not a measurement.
{"formula": "SrZrF6", "space_group": "Fm-3m", "property": "orbital make-up of the electronic states", "method": {"name": "r²SCAN, with Löwdin's projections of the states", "program": "our DFT code", "known_error": "In our tests on 61 crystals, our DFT code and VASP agreed within 0.05 eV on a centre and 1 point on a share nine times in ten, but another choice of orbitals often changes a share by 10 to 60% of itself, and typically moves a centre by 0.1 eV, or by 0.3 for an early metal's d and 0.7 for a metal's p."}, "notes": ["Our DFT code projects the states on free atoms' orbitals, made orthogonal by Löwdin's method, and our own script averages over energy, so counts and shares are approximate.", "A shell's centre is the mean energy of the middle 80% of its filled states, over all its element's atoms, and its marks are the means around their 10% and 90% points. Its count includes its share of the bonds, so a formally empty shell has one too.", "What a shell has below the lowest energy that is counted, as in the 2s bands of N, O and F, is left out, so its count can be short.", "Energies are from the valence-band top, and states are counted down to −12 eV. A shell may have gaps between its marks, so its centre is a mean and needn't be a level. Weight in a distant band can pull a mark far out, and the centre too.", "The shares of the highest filled and the lowest empty state are means over any states that are degenerate with them. Those within 0.3 eV can differ, since a flatter band nearby can outweigh that state.", "The rest of the states lies in shells that aren't named, such as most elements' outer s, or in no orbital, as between the atoms. Most metals' empty p shells aren't projected on, so their neighbours' counts and shares take in part of that weight.", "The empty d shell of Sr is projected on for the shares, and not for the counts.", "The d shell of Sr is wide enough to take in part of the neighbours' states, so its weight in the filled states can be too high.", "The remaining notes are on the crystal's structure and ground state.", "The gap of a halide in r²SCAN is typically 25 to 35% too narrow, by our tests."], "caution": "The crystal's structure or ground state is in some doubt; see the notes after the results.", "structure": {"cell": {"a": 8.864}, "sites": [["Sr", "4a", 0, 0, 0], ["Zr", "4b", 0.5, 0.5, 0.5], ["F", "24e", 0.2726, 0, 0]], "relaxed_in": "r²SCAN", "starting_structure": "a calculated one from the Alexandria database"}, "values": {"filled_shells": {"Zr 4d": {"electrons_per_atom": 1.5, "centre_eV": -1.89, "lower_mark_eV": -2.6, "upper_mark_eV": -1.5}, "F 2p": {"electrons_per_atom": 5.6, "centre_eV": -0.9, "lower_mark_eV": -2.1, "upper_mark_eV": -0.1}}, "shares_within_0.3_eV_of_the_valence_band_top_percent": {"F 2p": 99}, "shares_within_0.3_eV_of_the_conduction_band_bottom_percent": {"Zr 4d": 81, "F 2p": 13, "Sr 4d": 2, "the rest": 3}, "shares_of_the_highest_filled_state_percent": {"F 2p": 100}, "shares_of_the_lowest_empty_state_percent": {"Zr 4d": 80, "F 2p": 10, "Sr 4d": 9, "the rest": 2}}, "ground_state": {"method": "r²SCAN", "program": "our DFT code", "energy_above_hull_meV_per_atom": 58, "magnetic_order": "none"}, "notes_on_the_results": {"notes": ["The remaining notes are on the crystal's structure and ground state.", "The crystal's relaxation began in space group C2/m with 8 atoms in the primitive cell, and ended within 0.03 Å of the higher symmetry of space group Fm-3m.", "The crystal lies 58 meV per atom above another structure of this formula, one from the Materials Project in space group Cmme."]}, "run_times": {"this_property": ["Our DFT code, r²SCAN single point with density of states, 2 runs (8 atoms, 5×5×5 k-mesh, 11×11×11 k-mesh for the density of states): 19 to 27 s each on 16 vCPUs (Intel Xeon).", "Of these, the runs added for the analysis of the shells (methods run: r²SCAN) used 7.2 vCPU-minutes.", "Of these, the runs added for the analysis of the band edges (methods run: r²SCAN) used 5.1 vCPU-minutes.", "A calculation may also rest on runs that weren't added for it."]}}